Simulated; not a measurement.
{"formula": "CaCoH4", "space_group": "Cmcm", "property": "relaxed structure and formation energy", "method": {"name": "r²SCAN", "program": "dft", "known_error": "On magnetic metals in our tests, it missed measured formation enthalpies by 0.08 eV per atom and volumes by 2% on average. Its competing phases and elements may have used any of our builds. Put on one zero, their energies agreed within 0.13 meV per atom in nine of ten, but about one magnetic run in fifty ended in another state."}, "notes": ["A learned potential took the relaxation's first steps, and DFT finished it. No distortion of lower symmetry was looked for, except any that an order of spins or orbitals brings, so the crystal may be unstable against one.", "The hull is built from a list of measured and predicted phases of these elements, in the same method. Most of those were relaxed by a learned potential and then loosely by DFT, which in a few left the potential's cell as it was.", "In our tests the cohesive energies of 22 transition metals missed by 0.4 eV per atom on average, and a compound carries its elements' errors in proportion.", "The states at the Fermi level are averaged over about 0.1 eV.", "The formation energy leaves out zero-point energy, which matters with so much hydrogen.", "A label such as H1 counts that element's sites, in the structure's order.", "The formation energy is relative to fcc Ca, ferromagnetic fcc Co (lower in r²SCAN than its usual form) and H₂ molecules.", "Our list of phases has no other structure of this formula, so none was compared.", "r²SCAN can give a metal moments that are too large, or that the real one lacks, and can choose the wrong order.", "r²SCAN puts the magnetic metals Cr, Fe and Co too low in energy beside many of their compounds, so this crystal's energy above the hull may be too high."], "structure": {"cell": {"a": 3.498, "b": 11.898, "c": 4.857}, "sites": [["Ca", "4c", 0, 0.3658, 0.25], ["Co", "4c", 0, 0.0922, 0.25], ["H", "4a", 0, 0, 0], ["H", "4c", 0, 0.586, 0.25], ["H", "8f", 0, 0.1859, 0.0254]], "relaxed_in": "r²SCAN", "before_relaxation": {"source": "a calculated one from the Alexandria database", "space_group": "Cmcm", "cell": {"a": 3.516, "b": 11.746, "c": 4.825}, "sites": [["Ca", "4c", 0, 0.3691, 0.25], ["Co", "4c", 0, 0.0927, 0.25], ["H", "4a", 0, 0, 0], ["H", "4c", 0, 0.5901, 0.25], ["H", "8f", 0, 0.1879, 0.0294]]}}, "values": {"formation_energy_eV_per_atom": -0.431, "energy_above_hull_meV_per_atom": 44, "cohesive_energy_eV_per_atom": 3.12, "band_gap_eV": 0.0, "states_at_fermi_level_per_eV_per_atom": 0.1, "unenhanced_sommerfeld_coefficient_mJ_per_K2_per_mol_of_atoms": 0.24, "density_g_per_cm3": 3.39, "volume_Å3_per_atom": 8.42, "magnetic_order": "ferromagnetic", "kind_of_order_is_decided_in_this_method": true, "net_moment_μB_per_formula_unit": 1.0, "dimensions_of_bonding": 3, "is_polar": false, "nearest_neighbours_Å": {"Co–H": 1.56, "Ca–H": 2.29}, "neighbours": {"Ca": "13 H at 2.29 to 2.66 Å", "Co": "6 H (2 at 1.56, 2 at 1.64 and 2 at 1.75 Å) [CoH₆ octahedron, uneven bonds, angles 88 to 96°]", "H1": "2 Co at 1.64 Å (180° apart) and 4 Ca at 2.66 Å", "H2": "2 Co at 1.75 Å (175° apart) and 3 Ca (2 at 2.50 and 1 at 2.62 Å)", "H3": "1 Co at 1.56 Å and 3 Ca (2 at 2.29 and 1 at 2.40 Å)"}, "shortest_distances_of_other_pairs_Å": {"Ca–Co": 3.03, "Co–Co": 3.27, "Ca–Ca": 3.5}, "lowest_mixture_of_other_formulas": [{"formula": "Ca3Co2H12", "space_group": "P-3m1", "share_of_atoms": 0.944, "formation_energy_eV_per_atom": -0.503, "structure_is_by_analogy": true}, {"formula": "Co", "share_of_atoms": 0.056}], "energy_above_that_mixture_meV_per_atom": 44}, "notes_on_the_results": {"notes": ["Through its 13 H, Ca shares faces with 4 Ca and 6 Co, edges with 4 Ca and 1 Co, and corners with 6 Ca. Through its 6 H, Co shares faces with 6 Ca, an edge with 1 Ca, and corners with 4 Co (Co–H–Co 175 to 180°).", "The relaxed crystal is itself among the listed phases, one from Alexandria.", "Its electrons could fill whole bands, but these overlap the next by at least 1.46 eV."]}, "run_times": {"relaxation_and_ground_state": ["The learned potential PET-OMat, first guess at the structure, which DFT may not use (12 atoms): 14 s on 4 vCPUs (AMD EPYC).", "r²SCAN single point, 2 runs (12 atoms): 11 s (480 k-points, light settings) and 12 s (120 k-points, spin-polarised) on 4 vCPUs (Intel Xeon).", "r²SCAN single point, 16 runs (spin-polarised): from 7 s (12 atoms, 480 k-points, light settings) to 49 s (48 atoms, 160 k-points, light settings) on 16 vCPUs (Intel Xeon), summing to 4.9 min.", "r²SCAN relaxation, 3 runs (spin-polarised): from 11 s (12 atoms, 384 k-points, 7 steps) to 56 s (24 atoms, 480 k-points, 6 steps) on 16 vCPUs (Intel Xeon), summing to 92 s.", "r²SCAN single point (12 atoms, 480 k-points, spin-polarised, light settings): 19 s on 16 vCPUs (Intel Xeon).", "r²SCAN single point with band energies, 3 runs (12 atoms, 960 k-points, spin-polarised): from 17 s (bands at 26 k-points) to 18 s (bands at 44 k-points) on 16 vCPUs (Intel Xeon), summing to 53 s.", "Together these used 2.1 vCPU-hours."]}}